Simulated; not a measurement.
{"formula": "ZnF2", "space_group": "P4_2/mnm", "property": "electronic permittivity and Born charges", "method": {"name": "HSE06 perturbation theory, with the ions held, on the structure from r²SCAN", "program": "dft", "known_error": "In our tests of HSE06 on 19 crystals without moments, the electronic permittivity was typically 2% from the measured one, and at worst 35% too low."}, "notes": ["The indices and the reflectance, at normal incidence, hold well below the gap and above the vibrations, and the polarisability is by Clausius and Mossotti's relation. A single permittivity is a mean over directions, and the single index and the reflectance follow from the mean electronic permittivity. The principal indices are listed lowest first, and the birefringence is their spread.", "Tensors have x along a and y in the plane of a and b, and a Born tensor is that of the atom at its site's listed position, with a row for each direction of the field.", "The structure's stability wasn't tested in HSE06.", "The remaining notes are on the crystal's structure and ground state.", "The gap of a halide in r²SCAN is typically 25 to 35% too narrow, by our tests."], "structure": {"cell": {"a": 4.704, "c": 3.126}, "sites": [["Zn", "2a", 0, 0, 0], ["F", "4f", 0.3032, 0.3032, 0]], "relaxed_in": "r²SCAN", "starting_structure": "a measured one from the Crystallography Open Database"}, "values": {"electronic_permittivity": 2.3, "refractive_index": 1.52, "principal_refractive_indices": [1.507, 1.507, 1.537], "birefringence": 0.031, "reflectance_below_the_gap": 0.042, "electronic_polarisability_Å3_per_formula_unit": 2.5, "electronic_permittivity_tensor": [[2.27, 0, 0], [0, 2.27, 0], [0, 0, 2.36]], "born_charges_e": [{"site": "Zn", "mean": 2.3, "tensor": [[2.24, 0.14, 0], [0.14, 2.24, 0], [0, 0, 2.42]]}, {"site": "F", "mean": -1.15, "tensor": [[-1.12, -0.4, 0], [-0.4, -1.12, 0], [0, 0, -1.21]]}]}, "measured": ["The measured refractive index is 1.529, for light polarised along c, on a powder (Swanson et al., NBS Circular 539, 1956).", "The measured refractive index is 1.502, for light polarised in the basal plane, on a powder (Swanson et al., NBS Circular 539, 1956).", "An index that is measured with visible or near-infrared light lies above its long-wavelength limit, and the more so the nearer the light is to the gap.", "Measured: refractive index 1.497 (rutile, single crystal)."], "ground_state": {"method": "r²SCAN", "program": "dft", "energy_above_hull_meV_per_atom": 0, "magnetic_order": "none"}, "run_times": {"this_property": ["HSE06 single point (6 atoms, 45 k-points): 17 s on 16 vCPUs (Intel Xeon).", "HSE06 DFPT permittivity and Born charges with their ground state (6 atoms, 45 k-points, 96-point k-mesh for the field's response in a reduced basis, 36-point k-mesh for the exact exchange in that response): 89 s on 16 vCPUs (AMD EPYC).", "Together these used 28 vCPU-minutes."]}}